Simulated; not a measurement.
{"formula": "La2Ni4PdGe3", "space_group": "P-4m2", "property": "plasma frequency and Fermi velocity", "method": {"name": "r²SCAN", "program": "The DFT code and BoltzTraP2 26.3.1", "known_error": "In our tests on 28 metals, its plasma frequencies missed the measured ones by 13% in the median and were mostly too high, most of all in the magnets Fe and FeSn, at 1.7 and 2.6 times the measured."}, "notes": ["BoltzTraP2 interpolated the bands from 312 irreducible k-points. The sums over the Fermi surface are at 300 K, without spin–orbit coupling. The plasma frequency is Drude's, unscreened. All electrons are taken to have one mean free path λ, which isn't calculated. Correlations that make electrons heavier are left out."], "values": {"plasma_frequency_eV": 3.87, "rms_fermi_velocity_1e5_m_per_s": 3.73, "resistivity_times_mean_free_path_1e-16_ohm_m2": 13.1, "lowest_plasma_frequency_eV": 2.28, "highest_plasma_frequency_eV": 4.46, "resistivity_times_mean_free_path_along_best_axis_1e-16_ohm_m2": 9.9, "resistivity_times_mean_free_path_along_worst_axis_1e-16_ohm_m2": 36.7}, "structure": {"cell": {"a": 4.178, "c": 9.821}, "sites": [["La", "2g", 0, 0.5, 0.2517], ["Ni", "1a", 0, 0, 0], ["Ni", "1b", 0.5, 0.5, 0], ["Ni", "2g", 0, 0.5, 0.6384], ["Pd", "1c", 0.5, 0.5, 0.5], ["Ge", "1d", 0, 0, 0.5], ["Ge", "2g", 0, 0.5, 0.8803]], "relaxed_in": "r²SCAN", "starting_structure": "a calculated one from the Alexandria database"}, "ground_state": {"method": "r²SCAN", "program": "dft", "energy_above_hull_meV_per_atom": 38, "magnetic_order": "none"}, "notes_on_the_results": {"notes": ["The plasma frequency is 4.46 eV in the ab plane and 2.28 along c, with a root mean square of 3.87. On their own k-mesh, these sums have 0.71 states per eV and atom at the Fermi level.", "The resistivity times λ is 9.90 × 10⁻¹⁶ Ω m² in the ab plane and 36.7 along c, with a harmonic mean of 13.1."]}, "run_times": {"this_property": ["r²SCAN single point with band energies (10 atoms, 256 k-points, bands at 56 k-points): 28 s on 4 vCPUs (AMD EPYC).", "r²SCAN single point with band energies, 4 runs (10 atoms, 256 k-points): from 14 s (bands at 126 k-points) to 43 s (bands at 320 k-points) on 16 vCPUs, summing to 1.8 min.", "BoltzTraP2, band interpolation and Boltzmann transport, 3 runs (10 atoms, 7 bands): from 3 s (56 irreducible k-points) to 3 s (312 irreducible k-points) on 4 vCPUs (AMD EPYC), summing to 9 s.", "Together these used 32 vCPU-minutes."]}}